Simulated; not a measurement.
{"formula": "Cu3PS4", "space_group": "P-43m", "property": "plasma frequency and Fermi velocity", "method": {"name": "r²SCAN", "program": "The DFT code and BoltzTraP2 26.3.1", "known_error": "In our tests on 28 metals, its plasma frequencies missed the measured ones by 13% in the median and were mostly too high, most of all in the magnets Fe and FeSn, at 1.7 and 2.6 times the measured."}, "notes": ["The remaining notes are on the crystal's structure and ground state.", "r²SCAN puts Cu's and Ag's filled d levels too high, so such a compound's gap is typically 0.6 to 1.1 eV too narrow, and can close."], "caution": "Some of these results are doubtful; see the notes after them.", "structure": {"cell": {"a": 5.16}, "sites": [["Cu", "3c", 0, 0.5, 0.5], ["P", "1a", 0, 0, 0], ["S", "4e", 0.2355, 0.2355, 0.2355]], "relaxed_in": "r²SCAN", "starting_structure": "a calculated one from the Open Quantum Materials Database"}, "values": {"plasma_frequency_eV": null, "rms_fermi_velocity_1e5_m_per_s": null, "resistivity_times_mean_free_path_1e-16_ohm_m2": null}, "ground_state": {"method": "r²SCAN", "program": "dft", "energy_above_hull_meV_per_atom": 40, "magnetic_order": "none"}, "notes_on_the_results": {"notes": ["BoltzTraP2 interpolated the bands from 168 irreducible k-points. The sums over the Fermi surface are at 300 K, without spin–orbit coupling. The plasma frequency is Drude's, unscreened. All electrons are taken to have one mean free path λ, which isn't calculated. Correlations that make electrons heavier are left out. The figures below failed a check, so they are only a guide, and aren't given as values.", "The plasma frequency is 0.24 eV in all directions. The root-mean-square velocity is 1.73 × 10⁵ m/s. On their own k-mesh, these sums have 0.013 states per eV and atom at the Fermi level.", "The resistivity times λ is 1700 × 10⁻¹⁶ Ω m² in all directions. A product of over 999 isn't given as a value, since it is only rough, and the k-mesh's noise can make it far too low.", "With under 0.02 states per eV and atom at the Fermi level the sums are unsure, since the k-meshes may miss or misjudge such small pockets of carriers. The valence and conduction bands overlap by next to nothing, if at all, so the number of carriers depends strongly on the temperature.", "The remaining notes are on the crystal's structure and ground state.", "The crystal lies 40 meV per atom above another structure of this formula, a measured one (COD 8104123) in space group Pmn2_1."]}, "run_times": {"this_property": ["r²SCAN single point with band energies, 3 runs (8 atoms, 500 k-points): from 13 s (bands at 35 k-points) to 26 s (bands at 168 k-points) on 4 vCPUs (AMD EPYC), summing to 57 s.", "r²SCAN single point with band energies, 2 runs (8 atoms, 500 k-points, bands at 320 k-points): 14 to 16 s each on 16 vCPUs (AMD EPYC).", "BoltzTraP2, band interpolation and Boltzmann transport, 3 runs (8 atoms, 4 bands): from 3 s (35 irreducible k-points) to 4 s (168 irreducible k-points) on 4 vCPUs (AMD EPYC), summing to 10 s.", "Together these used 12 vCPU-minutes."]}}